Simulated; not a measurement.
{"formula": "Pd2InF8", "space_group": "C2/m", "property": "relaxed structure and formation energy", "method": {"name": "r²SCAN+rVV10", "program": "dft", "known_error": "On layered crystals in our tests, it missed measured formation enthalpies by 0.08 eV per atom and volumes by 1.9% on average; but in 131 F-rich crystals, r²SCAN+rVV10, mostly without a U, made every volume smaller than the measured one, by 6% on average. Its competing phases and elements may have used one too. Put on one zero, their energies agreed within 0.13 meV per atom in nine of ten, but about one magnetic run in fifty ended in another state."}, "notes": ["A learned potential took the relaxation's first steps, and DFT finished it. No distortion of lower symmetry was looked for, except any that an order of spins or orbitals brings, so the crystal may be unstable against one.", "The hull is built from a list of measured and predicted phases of these elements, in the same method. Most of those were relaxed by a learned potential and then loosely by DFT, which in a few left the potential's cell as it was.", "In our tests the cohesive energies of 22 transition metals missed by 0.4 eV per atom on average, and a compound carries its elements' errors in proportion.", "The states at the Fermi level are averaged over about 0.1 eV.", "A label such as F1 counts that element's sites, in the structure's order.", "The formation energy is relative to fcc Pd (ferromagnetic in r²SCAN+rVV10, unlike the real metal; the moments lower that metal by about 10 meV per Pd atom), fcc In and F₂ molecules.", "Our list of phases has no other structure of this formula, so none was compared.", "Without a U, r²SCAN+rVV10 can turn an insulating oxide or halide with moments into a metal.", "r²SCAN+rVV10 can give a metal moments that are too large, or that the real one lacks, and can choose the wrong order."], "structure": {"cell": {"a": 8.987, "b": 6.811, "c": 4.84, "beta": 99.92}, "sites": [["Pd", "4i", 0.3722, 0, 0.7388], ["In", "2a", 0, 0, 0], ["F", "4i", 0.1511, 0, 0.726], ["F", "4i", 0.4103, 0, 0.2507], ["F", "8j", 0.129, 0.2101, 0.2479]], "relaxed_in": "r²SCAN+rVV10", "before_relaxation": {"source": "a calculated one from the Alexandria database", "space_group": "C2/m", "cell": {"a": 9.432, "b": 6.885, "c": 4.97, "beta": 93.41}, "sites": [["Pd", "4i", 0.3795, 0, 0.7529], ["In", "2a", 0, 0, 0], ["F", "4i", 0.1657, 0, 0.7367], ["F", "4i", 0.4121, 0, 0.2545], ["F", "8j", 0.1176, 0.2081, 0.2376]]}}, "values": {"formation_energy_eV_per_atom": -1.884, "energy_above_hull_meV_per_atom": 85, "cohesive_energy_eV_per_atom": 3.58, "band_gap_eV": 0.0, "states_at_fermi_level_per_eV_per_atom": 0.11, "unenhanced_sommerfeld_coefficient_mJ_per_K2_per_mol_of_atoms": 0.25, "density_g_per_cm3": 5.46, "volume_Å3_per_atom": 13.27, "magnetic_order": "antiferromagnetic", "kind_of_order_is_decided_in_this_method": true, "net_moment_μB_per_formula_unit": 0.0, "dimensions_of_bonding": 3, "is_polar": false, "nearest_neighbours_Å": {"Pd–F": 1.95, "In–F": 2.06}, "neighbours": {"Pd": "6 F (1 at 1.95, 3 at 1.98 and 2 at 2.44 Å) [PdF₄ square]", "In": "6 F (2 at 2.06 and 4 at 2.09 Å) [InF₆ octahedron, angles 87 to 93°]", "F1": "1 Pd at 1.98 Å and 1 In at 2.06 Å (Pd–F–In 139°)", "F2": "3 Pd (1 at 1.95 and 2 at 2.44 Å)", "F3": "1 Pd at 1.98 Å and 1 In at 2.09 Å (Pd–F–In 134°)"}, "shortest_distances_of_other_pairs_Å": {"Pd–Pd": 3.11, "Pd–In": 3.74}, "lowest_mixture_of_other_formulas": [{"formula": "PdF3", "space_group": "R-3", "share_of_atoms": 0.364, "formation_energy_eV_per_atom": -1.502, "structure_is_from": "our own calculations"}, {"formula": "InF3", "space_group": "Pnma", "share_of_atoms": 0.364, "formation_energy_eV_per_atom": -2.841, "structure_is_by_analogy": true}, {"formula": "PdF2", "space_group": "Pa-3", "share_of_atoms": 0.273, "formation_energy_eV_per_atom": -1.429, "structure_is_from": "the Materials Project"}], "energy_above_that_mixture_meV_per_atom": 85}, "notes_on_the_results": {"notes": ["Through its 6 F, Pd shares edges with 2 Pd, and corners with 2 Pd (Pd–F–Pd 164°) and 3 In. Through its 6 F, In shares corners with 6 Pd.", "The strongest bonds, judged by their lengths, form a three-dimensional network, which would be layers without the Pd–F bonds of 2.44 Å or more.", "The InF₃ in the mixture lies 9 meV per atom below a measured form, which is in space group R-3c (COD 1535574).", "The PdF₂ in the mixture lies 18 meV per atom below its usual form, which is in space group P4_2/mnm (COD 2310524)."]}, "run_times": {"relaxation_and_ground_state": ["The learned potential PET-MAD, first guess at the structure, which DFT may not use (11 atoms): 20 s on 4 vCPUs (AMD EPYC).", "r²SCAN+rVV10 single point, 2 runs (11 atoms): 11 s (147 k-points, light settings) and 18 s (64 k-points, spin-polarised) on 4 vCPUs (AMD EPYC).", "r²SCAN+rVV10 single point, 22 runs (spin-polarised, light settings): from 6 s (11 atoms, 144 k-points) to 12 s (22 atoms, 72 k-points) on 16 vCPUs (AMD EPYC), summing to 3.4 min.", "r²SCAN+rVV10 relaxation, 4 runs (spin-polarised): from 31 s (11 atoms, 256 k-points, 9 steps) to 65 s (22 atoms, 140 k-points, 8 steps) on 16 vCPUs (AMD EPYC), summing to 3.0 min.", "r²SCAN+rVV10 single point with band energies (22 atoms, 320 k-points, bands at 240 k-points, spin-polarised): 51 s on 16 vCPUs (AMD EPYC).", "Together these used 2.0 vCPU-hours."]}}